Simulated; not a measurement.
{"material": "CuPd(110) on TiO₂(101) (rutile structure)", "family": "metal films on oxides and halides", "design": {"metal": "CuPd(110)", "substrate": "TiO2(101)"}, "interface": "CuPd(110) on TiO₂(101) (rutile structure)", "metal_structure": "caesium chloride", "model": "A clean film on a clean face, at 0 K. It is strained to a common cell with at least six of its atoms to a layer, and never to a smaller one or a multiple of that, even where the two lattices match, so it usually meets the face at many different sites. The work of adhesion is the work to part them, or twice the metal's surface energy if that is less. The contact angle follows from it by the Young–Dupré equation.", "method": "r²SCAN+rVV10 with PAW at 450 eV, in the DFT code. The learned potential PET-MAD searched for the face's reconstruction and the film's placing, and DFT relaxed the lowest that it found, with the ceramic's lower half held and the film's outer layers rigid. There is no dipole correction. Each material's crystal and surface energy, and an insulator's band edges, were calculated once beforehand, and aren't among this design's timed runs.", "check_against_measurements": {"summary": "The work of adhesion was compared with published wetting, mostly read at second hand (Harding 1970, Ogino 1973, Li 1992, Gladkikh 2015, and others). Nearly all is of liquid drops, whose works were divided by 0.78, the median ratio of the liquids' measured tensions to the calculated surface energies. On 46 pairs, changes were 0.73 J/m² off, against 0.84 for predicting none, but changes of substrate alone were no better than predicting none, and Fe, Co and Ni on silica came out about 1 J/m² too low. So the least change is supported only for a change of metal. A single contact angle, fitted to all pairs, does better, at 0.60. Pairs that reacted in the laboratory were left out, though some are allowed here, such as Ti on MgO. The angle was not scored, and the height and the barrier are unchecked. Three pairs that were found later, on Y₂O₃ and BaTiO₃, were missed by 0.4 to 0.6 J/m², and leave those figures nearly as they are. Only 16 of the listed crystals were compared, so the rest are unchecked, as are films of Sb, Bi and compounds.", "properties": {"work of adhesion": {"bar": "missed, with an error in a change of 0.73 J/m² where at most 0.45 was allowed, and 73% of signs right where 80% were needed", "least_change_taken_as_resolved": "0.8 J/m²"}}, "failed": {"a work of adhesion's change between two substrates": "an error in a change of 0.68 J/m², against a bar of 0.45 and 0.60 for predicting no change"}}, "warnings": ["A barrier below about 1 eV may be no barrier at all, since r²SCAN's Fermi level stops near its own conduction edge, which lies up to 0.8 eV below HSE06's.", "There is no Hubbard U, and no spin unless the metal is a magnet, so electrons that pass to the oxide's cations are poorly described.", "The film is perfectly ordered, and none of its elements is let gather at a face. Its contact angle is only formal."], "caution": "Some of these results are doubtful; see the notes after them.", "work_of_adhesion_J_per_m2": 1.23, "work_to_part_J_per_m2": 1.23, "work_to_part_before_sides_relax_J_per_m2": 1.45, "work_to_part_by_PET_MAD_J_per_m2": 0.85, "given_back_as_sides_relax_J_per_m2": {"film": 0.05, "ceramic": 0.17}, "contact_angle_degrees": 112, "metal_surface_energy_J_per_m2": 1.95, "ceramic_surface_energy_mean_of_both_faces_J_per_m2": 1.44, "first_layer_above_highest_ceramic_atom_angstrom": 1.95, "first_layer_to_nearest_ceramic_atom": {"Cu–O": {"least_angstrom": 1.93, "mean_angstrom": 2.56, "film_atoms": 6, "film_atoms_near_the_least": 3, "near_means_within_angstrom": 0.35}, "Cu–Ti": {"least_angstrom": 3.08, "mean_angstrom": 3.14, "film_atoms": 6, "film_atoms_near_the_least": 6, "near_means_within_angstrom": 0.35}, "Pd–O": {"least_angstrom": 2.08, "mean_angstrom": 2.58, "film_atoms": 6, "film_atoms_near_the_least": 3, "near_means_within_angstrom": 0.35}, "Pd–Ti": {"least_angstrom": 2.81, "mean_angstrom": 3.07, "film_atoms": 6, "film_atoms_near_the_least": 5, "near_means_within_angstrom": 0.35}}, "in_the_top_angstrom_of_a_cell_of_the_bare_face": "2 O and 2 Ti", "area_angstrom2": 75.0, "film_principal_strains": [0.0612, -0.0537], "angle_as_laid_between_film_shortest_in_plane_bond_and_face_shortest_repeat_degrees": 21.6, "k_mesh": [5, 2, 1], "electron_barrier_with_HSE06_edges_eV": 0.69, "ceramic_HSE06_gap_on_its_mesh_eV": 3.39, "barrier_range_over_the_middle_atoms_eV": 0.4, "barrier_definition": "The bulk's HSE06 conduction edge, lined up on the electrostatic potential at the slab's middle atoms, less the slab's r²SCAN+rVV10 Fermi level. The range is the span of those atoms' line-ups. That span is between single sites of a thin, relaxed slab, and isn't the mean's error. In 173 test designs the innermost atoms alone moved the mean by at most about 0.25 eV.", "bulk_HSE06_and_r2SCAN_edges_seconds_on_16_CPUs": 7, "crystals": ["CuPd is indexed in Pm-3m, with a = 2.966 Å, as DFT relaxed it. It started from the Crystallography Open Database's entry 9008813, which PET-MAD relaxed first."], "structure_relaxed_by_PET_MAD": {"cell_angstrom": [[-5.452, 0.0, 0.0], [0.0, -13.75, 0.0], [0.0, 0.0, 28.328]], "elements": ["O", "O", "O", "O", "O", "O", "Ti", "Ti", "Ti", "Ti", "Ti", "Ti", "O", "O", "O", "O", "O", "O", "O", "O", "O", "O", "O", "O", "Ti", "Ti", "Ti", "Ti", "Ti", "Ti", "O", "O", "O", "O", "O", "O", "O", "O", "O", "O", "O", "O", "Ti", "Ti", "Ti", "Ti", "Ti", "Ti", "O", "O", "O", "O", "O", "O", "O", "O", "O", "O", "O", "O", "Ti", "Ti", "Ti", "Ti", "Ti", "Ti", "O", "O", "O", "O", "O", "O", "Pd", "Pd", "Pd", "Pd", "Pd", "Pd", "Cu", "Cu", "Cu", "Cu", "Cu", "Cu", "Pd", "Pd", "Pd", "Pd", "Pd", "Pd", "Cu", "Cu", "Cu", "Cu", "Cu", "Cu", "Pd", "Pd", "Pd", "Pd", "Pd", "Pd", "Cu", "Cu", "Cu", "Cu", "Cu", "Cu", "Pd", "Pd", "Pd", "Pd", "Pd", "Pd", "Cu", "Cu", "Cu", "Cu", "Cu", "Cu"], "positions_angstrom": [[-4.374, -5.907, 5.5], [-4.374, -1.323, 5.5], [-4.374, -10.49, 5.5], [-1.648, -5.552, 5.5], [-1.648, -0.968, 5.5], [-1.648, -10.135, 5.5], [-3.099, -9.409, 6.308], [-3.099, -4.825, 6.308], [-3.099, -0.242, 6.308], [-0.374, -6.633, 6.308], [-0.374, -2.05, 6.308], [-0.374, -11.216, 6.308], [-2.025, -7.781, 6.947], [-2.025, -3.198, 6.947], [-2.025, -12.364, 6.947], [-4.751, -8.261, 6.947], [-4.751, -3.677, 6.947], [-4.751, -12.844, 6.947], [-0.508, -5.957, 7.987], [-0.508, -1.374, 7.987], [-0.508, -10.54, 7.987], [-3.234, -5.501, 7.987], [-3.234, -0.918, 7.987], [-3.234, -10.084, 7.987], [-4.836, -9.01, 8.648], [-4.836, -4.426, 8.648], [-4.836, -13.593, 8.648], [-2.11, -7.032, 8.649], [-2.11, -2.449, 8.649], [-2.11, -11.615, 8.649], [-3.622, -7.772, 9.462], [-3.622, -3.189, 9.462], [-3.622, -12.355, 9.462], [-0.896, -8.27, 9.462], [-0.896, -3.686, 9.462], [-0.896, -12.853, 9.462], [-2.091, -5.986, 10.46], [-2.091, -1.412, 10.463], [-2.091, -10.571, 10.454], [-4.815, -5.456, 10.466], [-4.816, -0.889, 10.454], [-4.821, -10.053, 10.456], [-0.885, -9.288, 11.226], [-0.889, -4.695, 11.239], [-0.876, -0.148, 11.216], [-3.606, -6.732, 11.225], [-3.6, -2.18, 11.247], [-3.608, -11.32, 11.212], [-5.238, -7.762, 11.906], [-5.233, -3.17, 11.946], [-5.227, -12.37, 11.936], [-2.51, -8.282, 11.932], [-2.499, -3.681, 11.968], [-2.501, -12.847, 11.911], [-3.698, -5.99, 12.977], [-3.705, -1.37, 12.96], [-3.685, -10.597, 12.96], [-0.951, -5.469, 12.955], [-0.994, -0.881, 12.982], [-0.952, -10.048, 12.97], [-2.635, -9.043, 13.585], [-2.634, -4.46, 13.642], [-2.654, -13.566, 13.561], [-5.379, -7.028, 13.566], [-5.378, -2.409, 13.601], [-5.361, -11.621, 13.577], [-1.41, -7.782, 14.393], [-1.312, -3.269, 14.448], [-1.382, -12.395, 14.38], [-4.142, -8.276, 14.32], [-4.045, -3.574, 14.376], [-4.101, -12.791, 14.452], [-5.303, -14.897, 16.556], [-6.851, -26.294, 16.515], [-3.834, -17.215, 16.487], [-4.172, -21.687, 16.389], [-7.82, -19.503, 16.358], [-2.916, -24.011, 16.465], [-6.568, -17.217, 16.407], [-8.033, -14.899, 16.548], [-5.174, -19.433, 16.413], [-5.598, -23.948, 16.523], [-6.828, -21.821, 16.32], [-4.141, -26.297, 16.408], [-7.012, -16.007, 18.622], [-3.446, -13.706, 18.61], [-5.315, -18.274, 18.638], [-7.009, -22.885, 18.605], [-3.432, -20.574, 18.655], [-5.142, -25.214, 18.62], [-4.258, -16.017, 18.634], [-6.185, -13.696, 18.641], [-8.025, -18.247, 18.552], [-4.272, -22.911, 18.582], [-6.146, -20.588, 18.433], [-7.862, -25.215, 18.624], [-5.286, -14.915, 20.73], [-7.103, -26.373, 20.73], [-3.468, -17.206, 20.73], [-5.286, -21.79, 20.73], [-7.103, -19.498, 20.73], [-3.468, -24.081, 20.73], [-6.194, -17.206, 20.73], [-8.011, -14.915, 20.73], [-4.377, -19.498, 20.73], [-6.194, -24.081, 20.73], [-8.011, -21.79, 20.73], [-4.377, -26.373, 20.73], [-7.103, -16.061, 22.828], [-3.468, -13.769, 22.828], [-5.286, -18.352, 22.828], [-7.103, -22.936, 22.828], [-3.468, -20.644, 22.828], [-5.286, -25.227, 22.828], [-4.377, -16.061, 22.828], [-6.194, -13.769, 22.828], [-8.011, -18.352, 22.828], [-4.377, -22.936, 22.828], [-6.194, -20.644, 22.828], [-8.011, -25.227, 22.828]]}, "structure_relaxed_by_DFT": {"cell_angstrom": [[-5.452, 0.0, 0.0], [0.0, -13.75, 0.0], [0.0, 0.0, 28.328]], "elements": ["O", "O", "O", "O", "O", "O", "Ti", "Ti", "Ti", "Ti", "Ti", "Ti", "O", "O", "O", "O", "O", "O", "O", "O", "O", "O", "O", "O", "Ti", "Ti", "Ti", "Ti", "Ti", "Ti", "O", "O", "O", "O", "O", "O", "O", "O", "O", "O", "O", "O", "Ti", "Ti", "Ti", "Ti", "Ti", "Ti", "O", "O", "O", "O", "O", "O", "O", "O", "O", "O", "O", "O", "Ti", "Ti", "Ti", "Ti", "Ti", "Ti", "O", "O", "O", "O", "O", "O", "Pd", "Pd", "Pd", "Pd", "Pd", "Pd", "Cu", "Cu", "Cu", "Cu", "Cu", "Cu", "Pd", "Pd", "Pd", "Pd", "Pd", "Pd", "Cu", "Cu", "Cu", "Cu", "Cu", "Cu", "Pd", "Pd", "Pd", "Pd", "Pd", "Pd", "Cu", "Cu", "Cu", "Cu", "Cu", "Cu", "Pd", "Pd", "Pd", "Pd", "Pd", "Pd", "Cu", "Cu", "Cu", "Cu", "Cu", "Cu"], "positions_angstrom": [[-4.374, -5.907, 5.5], [-4.374, -1.323, 5.5], [-4.374, -10.49, 5.5], [-1.648, -5.552, 5.5], [-1.648, -0.968, 5.5], [-1.648, -10.135, 5.5], [-3.099, -9.409, 6.308], [-3.099, -4.825, 6.308], [-3.099, -0.242, 6.308], [-0.374, -6.633, 6.308], [-0.374, -2.05, 6.308], [-0.374, -11.216, 6.308], [-2.025, -7.781, 6.947], [-2.025, -3.198, 6.947], [-2.025, -12.364, 6.947], [-4.751, -8.261, 6.947], [-4.751, -3.677, 6.947], [-4.751, -12.844, 6.947], [-0.508, -5.957, 7.987], [-0.508, -1.374, 7.987], [-0.508, -10.54, 7.987], [-3.234, -5.501, 7.987], [-3.234, -0.918, 7.987], [-3.234, -10.084, 7.987], [-4.836, -9.01, 8.648], [-4.836, -4.426, 8.648], [-4.836, -13.593, 8.648], [-2.11, -7.032, 8.649], [-2.11, -2.449, 8.649], [-2.11, -11.615, 8.649], [-3.622, -7.772, 9.462], [-3.622, -3.189, 9.462], [-3.622, -12.355, 9.462], [-0.896, -8.27, 9.462], [-0.896, -3.686, 9.462], [-0.896, -12.853, 9.462], [-2.093, -5.99, 10.428], [-2.091, -1.423, 10.429], [-2.088, -10.578, 10.418], [-4.818, -5.451, 10.435], [-4.814, -0.885, 10.419], [-4.821, -10.049, 10.422], [-0.899, -9.269, 11.22], [-0.915, -4.673, 11.237], [-0.888, -0.154, 11.204], [-3.628, -6.74, 11.22], [-3.61, -2.22, 11.258], [-3.619, -11.34, 11.199], [-5.246, -7.751, 11.88], [-5.241, -3.161, 11.921], [-5.232, -12.36, 11.907], [-2.519, -8.297, 11.905], [-2.502, -3.692, 11.95], [-2.508, -12.863, 11.883], [-3.691, -5.997, 12.953], [-3.707, -1.365, 12.932], [-3.675, -10.602, 12.927], [-0.946, -5.478, 12.928], [-0.995, -0.886, 12.949], [-0.944, -10.044, 12.942], [-2.637, -9.072, 13.586], [-2.623, -4.513, 13.686], [-2.661, -13.583, 13.562], [-5.389, -7.017, 13.575], [-5.382, -2.387, 13.617], [-5.355, -11.603, 13.564], [-1.436, -7.78, 14.345], [-1.32, -3.268, 14.404], [-1.393, -12.378, 14.298], [-4.166, -8.303, 14.249], [-4.06, -3.593, 14.296], [-4.113, -12.791, 14.403], [-5.281, -14.889, 16.427], [-6.896, -26.298, 16.406], [-3.795, -17.188, 16.393], [-4.259, -21.653, 16.291], [-7.799, -19.485, 16.199], [-2.985, -23.986, 16.389], [-6.525, -17.214, 16.344], [-8.001, -14.91, 16.435], [-5.169, -19.373, 16.311], [-5.68, -23.937, 16.46], [-6.911, -21.821, 16.256], [-4.191, -26.27, 16.328], [-7.005, -15.997, 18.521], [-3.407, -13.7, 18.486], [-5.283, -18.273, 18.536], [-7.02, -22.882, 18.523], [-3.358, -20.575, 18.53], [-5.124, -25.209, 18.513], [-4.259, -16.004, 18.524], [-6.155, -13.697, 18.512], [-7.991, -18.249, 18.433], [-4.306, -22.886, 18.483], [-6.049, -20.619, 18.313], [-7.836, -25.207, 18.514], [-5.241, -14.896, 20.598], [-7.058, -26.354, 20.598], [-3.424, -17.188, 20.598], [-5.241, -21.771, 20.598], [-7.058, -19.479, 20.598], [-3.424, -24.063, 20.598], [-6.15, -17.188, 20.598], [-7.967, -14.896, 20.598], [-4.333, -19.479, 20.598], [-6.15, -24.062, 20.598], [-7.967, -21.771, 20.598], [-4.333, -26.354, 20.598], [-7.058, -16.042, 22.696], [-3.424, -13.75, 22.696], [-5.241, -18.333, 22.696], [-7.058, -22.917, 22.696], [-3.424, -20.625, 22.696], [-5.241, -25.208, 22.696], [-4.333, -16.042, 22.696], [-6.15, -13.75, 22.696], [-7.967, -18.333, 22.696], [-4.333, -22.917, 22.696], [-6.15, -20.625, 22.696], [-7.967, -25.208, 22.696]]}, "notes_on_the_results": {"warnings": ["The first layer's atoms have moved sideways against one another by 0.6 Å in rms, so that layer has turned or rearranged under the rest of the film, and the results are for that structure. In PET-MAD this placing takes 0.85 J/m² to part, against a median of 0.84 for all 16."]}, "run_times": ["search of a film's placings with PET-MAD (120 atoms): 103 s on 16 vCPUs (AMD EPYC).", "r²SCAN+rVV10 relaxation of a slab, 5 runs (48 to 120 atoms): 64 to 802 s each on 16 vCPUs (AMD EPYC, Intel Xeon).", "r²SCAN+rVV10 levels of a slab (120 atoms): 162 s on 16 vCPUs (AMD EPYC)."]}